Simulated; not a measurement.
{"material": "Fm-3m SrF₂(110) on Im-3m Ta(110)", "what": "A dielectric film's permittivity, and the inverse capacitance of its ideal interface, calculated in r²SCAN+rVV10", "check_against_measurements": "The interface capacitance from this method failed its check against measurements, so it is only an ideal, abrupt interface's and shouldn't be taken for a real device's. On six measured capacitors it did worse than guessing, being about 60 m²/F too low for two of amorphous Al₂O₃, for which sapphire stood in, and from 7 too low to 9 too high for the others. The permittivities were far better than guessing, but also missed the bars that were set beforehand: the static one through a few crystals with soft modes, and the electronic one narrowly.", "cell": {"method": "Both lattices are from r²SCAN+rVV10 in VASP, and the electrode is strained to fit the film. This is the pair's smallest fit, whose faces needn't be those that would grow. The learned potential PET-MAD, with D3's dispersion, relaxed 32 placings and chose the endings and how the two lie. r²SCAN+rVV10 in our DFT code then relaxed the stack to 0.01 eV/Å, within any symmetry that it nearly had, and with the electrode's last 3 Å held where that potential left it. The DFT runs have no spin. It wasn't searched for unstable modes, and nothing tests whether the two would react.", "film": {"bulk_lattice_lengths_A": [5.774, 5.774, 5.774], "atoms": 66, "thickness_between_outer_atoms_A": 20.6, "plane_at_the_interface_before_relaxing": "2 Sr and 4 F"}, "electrode": {"bulk_lattice_lengths_A": [3.294, 3.294, 3.294], "atoms": 30, "thickness_between_outer_atoms_A": 9.3, "plane_at_the_interface_before_relaxing": "6 Ta", "strain_in_the_plane": "+1.2% and +1.2%"}, "shortest_distance_across": "2.07 Å, from the electrode's Ta to the film's F"}, "definitions": "The permittivity is along the film's normal. For a film of thickness t, 1/C per area is t/(ε ε₀) plus this one interface's inverse capacitance, and a capacitor's other interface adds its own. t counts from where the film would begin if all its atoms had the density of its middle, and each Å by which that plane is moved into the film adds 11.29/ε m²/F. A negative value only means that the film acts thinner than t. The added oxide thickness is the same quantity in Å of SiO₂. The electrode's imperfect screening is included. A small part of that, the Fermi level's rise within its bands, was worked out from its levels outside the program. Here t counts from 1.36 Å above the electrode's highest atom. Our DFT code's own output counts t from the input's dielectric_boundary, midway between the two sides, and lacks that small part, so it prints another value.", "with_relaxed_ions": {"method": "r²SCAN+rVV10, on 5×3 k-points with 0.15 eV of Gaussian smearing. A charged sheet over the film draws in 3×10¹² electrons per cm², and the values come from a straight line through the potential's change in the film. The ions relax in its field, at 0 K, with the film free along its normal and in shear but clamped in its plane. Constant forces cancel those that the first relaxation left.", "program": "Our DFT code (PAW, 500 eV)", "known_error": "The permittivity was a median of 4% from measurements at room temperature, on 39 crystals, but four of the five measured above 30 came out 18 to 110% too high. The inverse capacitance failed its check, and in trials on about 40 stacks a thicker film, a tighter relaxation or an electrode's finer k-mesh moved it by up to 0.8 m²/F, but for one that then fell into another structure.", "warnings": ["Some of these results are doubtful; see the notes after them."], "errors_from_the_lines_bend_and_any_leak_alone": {"permittivity": 0.08, "inverse_capacitance_m2_per_F": 0.3}, "static_permittivity": 6.41, "inverse_interface_capacitance_m2_per_F": -2.0, "added_oxide_thickness_A": -0.7, "notes_on_the_results": {"warnings": ["The gate stack's results may be inaccurate because the permittivity varies by 1.3% near the middle of the film. Use a thicker film of one material."]}}, "with_frozen_ions": {"method": "r²SCAN+rVV10, on 5×3 k-points with 0.15 eV of Gaussian smearing. A charged sheet over the film draws in 3×10¹² electrons per cm², and the values come from a straight line through the potential's change in the film. The ions are frozen.", "program": "Our DFT code (PAW, 500 eV)", "known_error": "The permittivity was 5% too high on average, against 36 measured crystals. This inverse capacitance wasn't compared with measurements. A k-mesh twice as fine moved it by up to 0.3 m²/F on ten electrodes. VASP repeated it within 0.5 on five of the six stacks that had a value in both codes.", "errors_from_the_lines_bend_and_any_leak_alone": {"permittivity": 0.003, "inverse_capacitance_m2_per_F": 0.09}, "electronic_permittivity": 2.18, "inverse_interface_capacitance_m2_per_F": -1.9, "added_oxide_thickness_A": -0.7}, "bulk_crystal": {"method": "The dielectric response of the film's bulk crystal in r²SCAN+rVV10, along the film's normal, at 0 K and in a fixed cell", "program": "our DFT code", "known_error": "Against measurements, the electronic value was 5% too high on average (41 crystals). The static one was a median of 5% off (43), but up to 60% too high where a mode is soft, and over three times too high in rutile.", "pressure_at_this_lattice_GPa": -0.4, "static_permittivity": 6.49, "electronic_permittivity": 2.18}, "structure": {"about": "As relaxed above. The first 66 atoms are the film's.", "cell_in_the_plane_A": [[0.0, 5.774], [-8.165, 0.0]], "symbols": "Sr F F Sr F F Sr F F Sr F F Sr F F Sr F F Sr F F Sr F F Sr F F Sr F F Sr F F Sr F F Sr F F Sr F F Sr F F Sr F F Sr F F Sr F F Sr F F Sr F F Sr F F Sr F F Ta Ta Ta Ta Ta Ta Ta Ta Ta Ta Ta Ta Ta Ta Ta Ta Ta Ta Ta Ta Ta Ta Ta Ta Ta Ta Ta Ta Ta Ta", "positions_A": "-4.22 5.65 37.91; -2.18 1.23 38.03; -2.18 4.28 38.03; -2.18 2.76 36.09; -4.22 4.20 35.99; -4.22 1.32 35.99; -4.22 -0.13 33.96; -2.18 1.32 33.99; -2.18 4.20 33.99; -2.18 2.76 31.96; -4.22 4.20 31.94; -4.22 1.32 31.94; -4.22 -0.13 29.91; -2.18 1.31 29.92; -2.18 4.20 29.91; -2.18 2.76 27.88; -4.22 4.20 27.88; -4.22 1.32 27.88; -4.22 -0.13 25.84; -2.18 1.31 25.84; -2.18 4.21 25.85; -2.18 2.76 23.82; -4.21 4.21 23.80; -4.22 1.32 23.80; -4.20 -0.12 21.76; -2.19 1.36 21.76; -2.18 4.20 21.78; -2.15 2.86 19.73; -4.40 4.15 19.78; -4.23 1.42 19.72; -4.32 5.65 17.91; -0.87 2.37 17.40; -2.24 5.28 18.93; -0.13 5.65 37.91; -6.26 1.23 38.03; -6.26 4.28 38.03; -6.26 2.76 36.09; -8.30 4.20 36.00; -8.30 1.32 36.00; -0.13 -0.13 33.96; -6.26 1.32 33.99; -6.26 4.20 33.99; -6.26 2.76 31.96; -0.14 4.20 31.94; -0.14 1.32 31.94; -0.14 -0.13 29.91; -6.26 1.31 29.91; -6.26 4.20 29.91; -6.26 2.76 27.88; -0.13 4.20 27.88; -0.14 1.32 27.88; -0.13 -0.13 25.85; -6.26 1.31 25.84; -6.26 4.20 25.84; -6.26 2.76 23.79; -0.15 4.20 23.82; -0.13 1.32 23.81; -0.15 -0.13 21.80; -6.25 1.31 21.74; -6.27 4.20 21.79; -6.31 2.73 19.69; -8.18 4.18 19.79; -8.29 1.35 19.84; -8.37 -0.08 17.90; -6.35 1.32 17.46; -6.35 4.28 17.43; -0.87 5.23 6.00; -2.23 4.27 8.17; -0.85 5.25 10.48; -2.25 4.27 12.70; -0.85 5.21 14.78; -3.59 0.42 6.00; -4.95 5.24 8.17; -3.60 0.42 10.46; -4.97 5.24 12.78; -3.59 0.53 14.85; -6.31 1.38 6.00; -7.67 0.43 8.17; -6.33 1.39 10.52; -7.63 0.45 12.77; -6.32 1.38 15.20; -0.87 2.35 6.00; -2.23 1.39 8.17; -0.86 2.37 10.49; -2.20 1.41 12.74; -0.99 2.33 15.33; -3.59 3.31 6.00; -4.95 2.35 8.17; -3.59 3.30 10.47; -4.97 2.36 12.81; -3.57 3.39 14.94; -6.31 4.27 6.00; -7.67 3.31 8.17; -6.30 4.27 10.51; -7.67 3.31 12.88; -6.25 4.30 15.23"}, "run_times": ["structure search with the learned potential PET-MAD and D3 (96 atoms): 178 s on 16 vCPUs (AMD EPYC).", "r²SCAN+rVV10 relaxation of the stack in our DFT code (96 atoms): 417 s on 16 vCPUs (AMD EPYC).", "r²SCAN+rVV10 gating of the stack with frozen ions in our DFT code (96 atoms): 560 s on 16 vCPUs (AMD EPYC).", "r²SCAN+rVV10 gating of the stack with relaxed ions in our DFT code (96 atoms): 1,657 s on 32 vCPUs (AMD EPYC).", "r²SCAN+rVV10 dielectric response of the bulk crystal in our DFT code (3 atoms): 11 s on 16 vCPUs (AMD EPYC)."]}